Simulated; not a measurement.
{"step": "CNH* → NH* + C*", "face": "CoAl(110)", "about": "Part of a network of reactions for the thermal atomic layer deposition of CoAl on itself. The slab was cut from the crystal at rev-vdW-DF2's lattice (a = 2.839 Å), and is 6.2 Å thick, with its lowest 50% of atoms held and Al and Co outermost. It's the face that NiAl and RhAl have lowest in rev-vdW-DF2, and its surface energy is 5% above that of CoAl's own lowest, (210), at the middle of the film's range of chemical potentials. In rev-vdW-DF2's tests of this slab with Cl, CO and an adatom, a finer k-mesh than the energies' moved an energy of adsorption by up to 0.02 eV (0.8%), a wider cell (where the site was the same) by 0.006 eV (0.3%), and more held layers by 0.04 eV (1.9%), where the percentages are of those energies' mean size. The clean slab has no moment in rev-vdW-DF2, but r²SCAN+rVV10 has a magnetic state that is 41 meV an atom lower, which isn't used.", "method": "Plane-wave PAW DFT in our DFT code. rev-vdW-DF2 made the structures and vibrations, from starts that learned potentials proposed, and r²SCAN+rVV10, optB88-vdW and RPBE are single points on those structures. optB88-vdW is close kin to rev-vdW-DF2, so their agreement shows little, and RPBE has no dispersion, so it binds large fragments too weakly. A star marks what is adsorbed. Each fragment is alone in its cell on a clean face, where a film that grows is crowded and rough. Energies are electronic, with no zero-point energy unless they say so. The slab is Al32Co32, with its lowest 32 atoms held, in a cell of 0.91 nm² by 22.5 Å, with a dipole correction. Its k-mesh is 2×2 shifted for structures and 3×3 shifted for energies, which are extrapolated from a Gaussian smearing of 0.2 eV. Each energy had a search for lower electronic states. rev-vdW-DF2's also tested for a magnet, and the other methods have spin only where it found one. Wavenumbers are with the slab held still, so by the reduced mass the stretch of a bond to one of its atoms is too low, by up to about half where that atom is much the lighter. Reactants and products are each at their lowest found, and apart, from runs that aren't among those timed here. Atoms count as bonded within 1.22 times the sum of their covalent radii plus 0.1 Å, and hollows of different stacking aren't told apart.", "search": "The learned potential PET-MAD began 18 scans and 40 guesses with the bonds half made, and refined the lowest, which it also tried at 24 other places. Another learned potential climbed from 32 copies of the lowest tops. DFT tried 3 of the lowest paths, and a lower one may exist. Moves between sites and conformers are taken to be faster than the step. One calculator jumped between all these structures, which is the likely cause of any warning on its trajectory's energy.", "known_errors": ["Against 15 barriers of small molecules on Ru, Rh, Ir and NiAl, derived from measurements (three are those of functionals that match molecular beams, one of them RPBE), the mean absolute error was 0.41 eV (46% of the mean size) in rev-vdW-DF2, 0.50 (55%) in r²SCAN+rVV10, 0.35 (39%) in optB88-vdW and 0.16 (18%) in RPBE. On average rev-vdW-DF2 put the 7 from the gas 0.56 eV (77%) too low, the 5 splittings on the surface 0.29 eV (31%) too low and the 3 recombinations 0.28 eV (22%) too high. In rev-vdW-DF2, 29 differences between them of over 0.2 eV (0.87 on average) were 58% off, and 86% had the right sign. So rev-vdW-DF2 missed our pass mark (0.2 eV and 25%, with differences under 50% off and 85% right in sign). RPBE met it. Trends between faces are barely tested. No measured case had a halogen, a precursor or a large ligand, or was on Mo or a silicide.", "A random 162 steps were searched again on PET-MAD alone, about three times as hard and from another seed. In rev-vdW-DF2 its top was over 0.1 eV lower (about 14% of a typical barrier) in 24, and that much higher in 11. Only 10 of the lower ones were converged saddles that lead to the products, and those were at most 0.5 eV lower.", "As a test of the program alone, VASP made r²SCAN+rVV10 single points on the same structures for 1099 steps of smaller fragments without spin. Its barriers differed from our DFT code's by a mean 0.004 eV (0.6% of their mean size), and by at most 0.03."], "outcome": "The top is a saddle that was converged on DFT's forces, with a negative curvature along its mode. DFT relaxations from its two sides gave the structures before and after it. Those could stop at 0.05 eV/Å, so either may be a shelf and no true minimum.", "top_above_the_reactants_eV": {"rev-vdW-DF2": 1.13, "r²SCAN+rVV10": 1.16, "optB88-vdW": 1.1, "RPBE": 1.45, "range": "0.35 eV, 29% of their mean size (0.06 eV without RPBE)"}, "reaction_energy_eV": {"rev-vdW-DF2": -0.39, "r²SCAN+rVV10": -0.46, "optB88-vdW": -0.42, "RPBE": -0.03, "range": "0.43 eV, 132% of their mean size (0.07 eV without RPBE)", "signs": "too near zero to tell"}, "rates": {"about": "By transition-state theory, at kT/h over the highest in free energy of the top and the two sides, with no tunnelling, diffusion or count of equivalent paths. Where two fragments meet, a constant is per site, and is to be multiplied by both coverages. The adsorbate's atoms vibrate harmonically on a rigid slab, with imaginary modes and those under 50 cm⁻¹ raised to that, which understates the entropy of what is loosely bound.", "°C": [200, 300, 400], "forward": {"rev-vdW-DF2_zero_point_change_to_the_top_eV": -0.01, "rev-vdW-DF2_prefactor_over_the_top_at_300_°C_per_s": "1.0e+12", "log10_rate_constant_per_s": {"rev-vdW-DF2": [0.1, 2.2, 3.6], "r²SCAN+rVV10": [-0.2, 1.9, 3.4], "optB88-vdW": [0.5, 2.5, 3.9], "RPBE": [-3.3, -0.6, 1.2], "range": [3.8, 3.1, 2.7], "range_without_RPBE": [0.7, 0.6, 0.5]}}, "backward": {"rev-vdW-DF2_zero_point_change_to_the_top_eV": -0.03, "rev-vdW-DF2_prefactor_over_the_top_at_300_°C_per_s": "8.8e+12", "log10_rate_constant_per_s": {"rev-vdW-DF2": [-2.9, -0.1, 1.9], "r²SCAN+rVV10": [-4.0, -1.0, 1.1], "optB88-vdW": [-3.0, -0.1, 1.8], "RPBE": [-2.5, 0.2, 2.1], "range": [1.5, 1.2, 1.0], "range_without_RPBE": [1.1, 0.9, 0.8]}}}, "in_rev-vdW-DF2": {"apart": {"CNH*": "C to 2 Al and 2 Co; N to 1 Co", "C*": "C to 3 Al and 2 Co", "NH*": "N to 1 Al and 2 Co"}, "along_the_path": {"before": {"eV_against_the_top_on_the_structures_mesh": -0.99, "parting_C1–N2_Å": 1.34, "bonded": "C to 2 Al and 2 Co; N to 1 Al and 1 Co"}, "top": {"eV_against_the_top_on_the_structures_mesh": 0.0, "parting_C1–N2_Å": 1.83, "bonded": "C to 3 Al and 2 Co; N to 2 Al and 1 Co"}, "after": {"eV_against_the_top_on_the_structures_mesh": -1.23, "parting_C1–N2_Å": 3.2, "bonded": "C to 3 Al and 2 Co; N to 2 Al and 1 Co"}}, "at_the_top": {"bonds_to_the_slab_Å": {"C1–Co(s)": [1.76, 1.77], "C1–Al(s)": [2.1, 2.18, 2.44], "N2–Al(s)": [1.93, 2.08], "N2–Co(s)": [1.98]}, "own_bonds_Å": {"C1–N2": 1.83, "N2–H3": 1.03}, "bader_charge_e": -2.2, "bader_charges_e": {"C1": -1.17, "N2": -1.42, "H3": 0.39}, "work_function_eV": {"clean": 5.0, "with_it": 4.62}, "d_band_centre_of_the_bonded_atoms_when_clean_eV": -0.72, "largest_move_of_a_slab_atom_Å": 0.36, "wavenumbers_cm-1": "405i 331 410 461 480 778 815 866 3376", "structure_Å": "C1 0.00 0.00 0.40; N2 -0.32 1.65 1.15; H3 -0.12 1.53 2.15; Al(s) -0.04 -0.02 -2.03; Al(s) -1.82 1.14 0.05; Al(s) 1.64 -1.24 -0.01; Co(s) -1.04 -1.32 -0.10; Co(s) 1.11 1.26 -0.17; Al(s) -0.07 3.40 0.05"}}, "run_times": ["a search for a fragment's poses with the learned potential PET-MAD (67 atoms): 177 s on 16 vCPUs (AMD EPYC).", "a search for a step's saddles with the learned potential PET-MAD (67 atoms): 833 s on 16 vCPUs (AMD EPYC).", "rev-vdW-DF2 search for a saddle and its ends in our DFT code, with the learned potential PET-MAD choosing the steps, 2 runs (67 atoms): 415 to 621 s each on 16 vCPUs (AMD EPYC).", "rev-vdW-DF2 relaxation of a slab in our DFT code (64 atoms): 17 s on 16 vCPUs (AMD EPYC).", "rev-vdW-DF2 single point on a slab in our DFT code, with a search for lower electronic states, 3 runs (64 to 67 atoms): 11 to 658 s each on 16 vCPUs (AMD EPYC).", "r²SCAN+rVV10 single point on a slab in our DFT code, with a search for lower electronic states, 2 runs (64 to 67 atoms): 62 to 111 s each on 16 vCPUs (AMD EPYC).", "optB88-vdW single point on a slab in our DFT code, with a search for lower electronic states, 2 runs (64 to 67 atoms): 23 to 39 s each on 16 vCPUs (AMD EPYC).", "RPBE single point on a slab in our DFT code, with a search for lower electronic states, 2 runs (64 to 67 atoms): 15 to 31 s each on 16 vCPUs (AMD EPYC).", "searches for saddles and their ends with a learned potential, and not DFT (67 atoms): 20 s on one shared H100.", "rev-vdW-DF2 force constants of an adsorbate by finite differences in our DFT code (67 atoms): 186 s on 16 vCPUs (AMD EPYC)."]}